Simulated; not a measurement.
{"formula": "Eu2In", "space_group": "Pnma", "property": "magnetic ground state among collinear orders", "method": {"name": "r²SCAN", "program": "dft", "known_error": "On compounds whose moments are Eu's in our tests, it told rightly whether a magnet has a net moment or is an antiferromagnet in 40 of 65, gave a net moment to 25 of the 51 antiferromagnets, and gave moments to all 6 that have no magnetic order. Its competing phases and elements may have used any of our builds. Put on one zero, their energies agreed within 0.13 meV per atom in nine of ten, but about one magnetic run in fifty ended in another state."}, "notes": ["The moments are spins alone, and a site's is that within a sphere whose radius is about 0.4 of its atom's shortest bond.", "A label such as Eu1 counts that element's sites, in the structure's order.", "r²SCAN puts Eu's filled 4f levels too high, which narrows the gap of a compound of divalent Eu or closes it, and its volume can be 5% too small.", "r²SCAN can choose the wrong magnetic order in a metal."], "caution": "Some of these results are doubtful; see the notes after them.", "structure": {"cell": {"a": 7.241, "b": 5.487, "c": 10.211}, "sites": [["Eu", "4c", 0.0239, 0.25, 0.2067], ["Eu", "4c", 0.1886, 0.25, 0.577], ["In", "4c", 0.2263, 0.25, 0.9004]], "relaxed_in": "r²SCAN", "starting_structure": "a measured one from the Crystallography Open Database"}, "values": {"magnetic_order": "antiferromagnetic", "kind_of_order_is_decided_in_this_method": true, "net_moment_μB_per_formula_unit": 0.0, "site_moments_μB": {"Eu1": [7.02, -7.02], "Eu2": [6.94, -6.94]}, "list_of_orders": [{"order": "the ground state's order (spins opposed in none of the Eu1–Eu2 pairs at 3.69 Å, none of the Eu1–Eu1 pairs at 3.73 Å and all of the Eu1–Eu2 pairs at 3.78 Å)", "energy_meV_per_magnetic_atom": -25}, {"order": "spins opposed in half of the Eu1–Eu2 pairs at 3.69 Å, half of the Eu1–Eu1 pairs at 3.73 Å and none of the Eu1–Eu2 pairs at 3.78 Å", "energy_meV_per_magnetic_atom": -9.4}, {"order": "spins opposed in all of the Eu1–Eu2 pairs at 3.69 Å, all of the Eu1–Eu1 pairs at 3.73 Å and all of the Eu1–Eu2 pairs at 3.78 Å", "energy_meV_per_magnetic_atom": -1.2}, {"order": "parallel spins", "energy_meV_per_magnetic_atom": 0}]}, "measured": ["The measured magnetic order is ferromagnetic, at 5 K, by magnetisation measurements, on a polycrystal (Guillou et al., Nature Communications, 2018).", "The measured net moment is 14.4 μB per formula unit, a lower bound, at 5 K, by magnetisation in high fields, on a polycrystal (Guillou et al., Nature Communications, 2018).", "A real order can be non-collinear, or repeat over a longer distance than any of the few arrangements that are calculated.", "A measured moment includes the orbital part, which a calculation without spin–orbit coupling leaves out.", "Measured: net moment 4.8 μB/atom (a lower bound, at 5 K, by magnetisation in high fields, on a polycrystal).", "Measured: saturation moment per atom 4.8 μB (Co2Si type, 5 K)."], "ground_state": {"method": "r²SCAN", "program": "dft", "energy_above_hull_meV_per_atom": 0}, "notes_on_the_results": {"notes": ["By their coarse meshes of k-points, the list's energies can be several meV off.", "Its volume ends 5% smaller than in the measured structure from which it began, which is beyond the usual error.", "Learned potentials relaxed some other structures of this formula and put them higher, and DFT didn't calculate them, so one may still be lower.", "Spins are parallel out to 3.73 Å, and opposed in all of the Eu1–Eu2 pairs at 3.78 Å and in none at 3.84 Å.", "This is the lowest state found from 62 collinear starts. The list's distances and energies, per Eu, are from rougher runs with fewer k-points, on one structure close to the final one. With the two compared states relaxed and with the full k-points, this state lies 14.6 meV per Eu below parallel spins. The list leaves out further states, from +6.8 up."]}}